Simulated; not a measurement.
{"formula": "Ca4GeS5", "space_group": "I4", "property": "band gap", "method": {"name": "HSE06, without phonons or spin–orbit coupling, but for the values that name the coupling", "program": "dft", "known_error": "In our tests on 150 semiconductors to which it gave 1 to 4 eV, HSE06 missed the measured gap by 0.3 eV on average, and was up to about 1 eV too narrow in ionic ones."}, "notes": ["Coordinates of k are in the reciprocal axes of the conventional cell."], "structure": {"cell": {"a": 8.962, "c": 5.683}, "sites": [["Ca", "8c", 0.1016, 0.3004, 0], ["Ge", "2a", 0, 0, 0.4717], ["S", "2a", 0, 0, 0.0505], ["S", "8c", 0.0996, 0.2984, 0.4984]], "relaxed_in": "r²SCAN", "starting_structure": "a calculated one from the Alexandria database"}, "values": {"band_gap_eV": 2.93, "gap_type": "indirect", "valence_top_at": "zone-boundary point k = (0.5, 0.5, 0.5)", "conduction_bottom_at": "zone-boundary point k = (1, 0, 0)", "least_direct_gap_eV": 3.36, "least_direct_gap_at": "zone-boundary point k = (0.5, 0, 0.5)", "band_gap_with_spin_orbit_eV": 2.93}, "ground_state": {"method": "r²SCAN", "program": "dft", "energy_above_hull_meV_per_atom": 54, "band_gap_eV": 2.46, "magnetic_order": "none"}, "notes_on_the_results": {"notes": ["Spin–orbit coupling doesn't change the gap in r²SCAN on this structure, and so is taken not to change HSE06's."]}, "run_times": {"this_property": ["HSE06 single point with band energies (10 atoms, 45 k-points, bands at 7 k-points): 32 s on 16 vCPUs (AMD EPYC).", "r²SCAN+SOC single point with band energies (10 atoms, 45 k-points, with a search for the band edges over many further k-points): 20 s on 16 vCPUs (AMD EPYC).", "Together these used 14 vCPU-minutes.", "Of these, the runs added for a study of the band edges with spin–orbit coupling (methods run: r²SCAN+SOC) used 5.3 vCPU-minutes.", "A calculation may also rest on runs that weren't added for it."]}}